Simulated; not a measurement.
{"formula": "Bi4V2O11", "space_group": "Cm", "property": "point defect", "of": {"defect": "Mo on V's site", "site": ["V", "2a", 0.502, 0, 0.9422]}, "method": {"name": "r²SCAN supercell at one k-point, searched from several starting structures in PBEsol, corrected for its size, and set against HSE06's band edges", "program": "VASP 6.6.1, with our DFT code for the band edges and the permittivity, and pydefect 0.10.1 for the correction", "known_error": "Twenty donors' levels were 0.15 eV from measured ones on average, but the seven deeper than 0.1 eV were 0.4 off and the worst 1.4; formation energies were 0.5 eV off for Schottky and Frenkel pairs, nearly all in halides, and a like calculation of neutral oxygen vacancies was 0.8 eV off."}, "notes": ["The band edges are HSE06's, by our DFT code, 3.7 eV apart. Aligned by the mean electrostatic potential, HSE06's valence-band top lies 0.49 eV below r²SCAN's, and its conduction-band bottom 0.40 eV above r²SCAN's, whose gap is 2.80 eV with the supercell's settings. These values leave out spin–orbit coupling, which narrows the ground state's gap by 0.18 eV. Unless it is said below, a deep level stays put while those edges move, so its depth changes by that edge's shift.", "Only the nearest neighbours are listed, so longer bonds may be left out.", "The remaining notes are on the crystal's structure and ground state.", "With spin–orbit coupling a gap in r²SCAN is usually too narrow, so it needn't be nearer the real one than the gap without."], "caution": "Some of these results are doubtful; see the notes after them.", "structure": {"cell": {"a": 5.68, "b": 15.153, "c": 5.63, "beta": 92.21}, "sites": [["Bi", "4b", 0, 0.1612, 0], ["Bi", "4b", 0.0706, 0.3238, 0.4774], ["V", "2a", 0.0725, 0, 0.5125], ["V", "2a", 0.502, 0, 0.9422], ["O", "2a", 0.2795, 0, 0.119], ["O", "2a", 0.3731, 0, 0.6435], ["O", "2a", 0.9185, 0, 0.7546], ["O", "4b", 0.132, 0.3988, -0.0022], ["O", "4b", 0.3007, 0.2471, 0.2246], ["O", "4b", 0.3202, 0.2501, 0.7071], ["O", "4b", 0.4914, 0.4023, 0.3817]], "relaxed_in": "r²SCAN", "starting_structure": "a calculated one from the Alexandria database"}, "values": {"stable_charges": null, "transition_levels": null}, "ground_state": {"method": "r²SCAN", "program": "our DFT code", "energy_above_hull_meV_per_atom": 17, "magnetic_order": "none"}, "notes_on_the_results": {"notes": ["The perfect crystal gains by a distortion that a defect or a carrier set off in another calculation, so it is probably unstable at 0 K, and these numbers are for the undistorted form.", "Charges from +1 to −1 were calculated, in a supercell of 68 atoms whose images lie 9.9 Å apart. There, at one mean-value k-point, away from Γ, VASP relaxed 13 defect structures with PBEsol, and then, with r²SCAN, the best at each charge that the defect held. A relaxation stops, often at its first step in the second functional, once it is predicted to gain under 4 meV more in the first or 8 meV in the second, and that gain is counted. One that runs out of steps may have up to 50 meV left. The size correction (after Kumagai and Oba) uses a static permittivity of 29 to 44 by axis. Of two sites it is on the one that is lowest at a charge of +1, by 0.04 eV in PBEsol. Its other charges were started only there, and on another site its levels may differ.", "The defect's levels aren't settled, since at a charge of 0 the whole cell rearranged. Started from the same rearrangement, the perfect supercell gains nothing that matters in PBEsol, so the rearrangement is the defect's own, and reaches too far for this cell.", "The study goes on without counting those runs of the defect, so none of the numbers below is settled. As the Fermi level rises through the gap, the defect's charge goes from +1 to 0, then −1. (+1/0) lies 2.67 eV above the valence-band top and 1.02 eV below the conduction-band bottom. (0/−1) lies 3.35 eV above the valence-band top and 0.34 eV below the conduction-band bottom. A missing state could only deepen the donor level.", "At a charge of +1, it has 4 O at 1.72 to 1.83 Å, where V had 4 O at 1.64 to 1.81 Å. At a charge of 0, with one unpaired electron and 72% of the atoms' spin on one V, it has 5 O at 1.75 to 2.04 Å, where V had 4 O at 1.64 to 1.81 Å, and lies 0.3 Å off the site. At a charge of −1, it has 5 O at 1.84 to 2.07 Å, where V had 4 O at 1.64 to 1.81 Å.", "Formation energy, not settled: −0.03 eV with the Fermi level in mid-gap (−1.88 eV at the valence-band top and 0.45 eV at the conduction-band bottom), under the conditions of growth that favour the defect most, with chemical potentials, counted from the elements at 0 K, of −4.14 eV for Mo and −5.20 eV for V, in equilibrium with solid BiVO₄ from the Materials Project, solid Bi₂₄V₂O₄₁ from the Materials Project, solid Bi₁₀Mo₃O₂₄ from the Materials Project and solid Bi₆V₃O₁₆ from the Materials Project. Where the energy is below zero, the defect would form until it had moved the Fermi level. A known phase that wasn't calculated might rule that growth out. These energies put the crystal 7 meV per atom above its competing phases of other formulas, which is within the functional's error, so it is taken as level with them, which narrows the chemical potentials' range or fixes them.", "At a charge of 0 the defect can capture a hole from the valence-band top, which frees 2.67 eV. Its luminescence isn't settled, since its levels aren't, so these numbers are only for information. The atoms then move, by 3.7 amu^½ Å in mass-weighted distance, and give 0.88 eV to phonons, so the emission peaks at 1.79 eV. Of that relaxation, 0.22 eV is the correction for the cell's size, mostly for the ions' polarisation beyond it. The motion and its forces are only those within the cell. By the forces that set off that motion, the phonons' mean energy is 73 meV, and so the Huang–Rhys factor is 12. That makes the band 0.60 eV wide at half its height in the cold, and 0.63 eV at 300 K. The two states' parabolas cross 0.90 eV up, which is the classical barrier to capture without light. Any error in HSE06's gap passes into these energies.", "At a charge of 0 and −1 at least one starting structure didn't settle, or rearranged the whole cell, and is left out. Where Mo has a partly filled d or f shell, its levels are less sure, since r²SCAN misplaces such a shell.", "These further numbers aren't settled. Another state at a charge of 0 isn't counted, since the whole cell rearranged. If it is counted, then by r²SCAN's own states, at +1, 0 and −1, (+1/0) lies 1.72 eV below the conduction-band bottom.", "The remaining notes are on the crystal's structure and ground state.", "The crystal's relaxation moved far from the starting structure.", "Such an estimate is often off by about 10 meV per atom. The estimate rests on a structure that a learned potential relaxed, and DFT didn't.", "Another structure of this formula, one from the Materials Project in space group P2_1/c, lies 11 meV per atom below the crystal.", "Without spin–orbit coupling, a wide gap in r²SCAN of an oxide of Bi is typically within about 10% of the measured edge of absorption."]}, "run_times": {"this_property": ["Our DFT code, r²SCAN single point (17 atoms, 36 k-points): 12 s on 4 vCPUs (AMD EPYC).", "Our DFT code, HSE06 single point with band energies (17 atoms, 36 k-points, bands at 4 k-points): 94 s on 16 vCPUs (AMD EPYC).", "Our DFT code, r²SCAN single point with band energies (17 atoms, 90 k-points, bands at 4 k-points): 34 s on 4 vCPUs (AMD EPYC).", "Our DFT code, r²SCAN DFPT Γ-point phonons, permittivity and Born charges with their ground state (17 atoms, 75 k-points, further k-points of its own for the field's response): 86 s on 16 vCPUs (AMD EPYC).", "pydefect, finite-size charge corrections, 13 runs: 1 to 3 s each on 4 vCPUs (AMD EPYC), summing to 27 s.", "Its runs, timed or not, include those on the perfect crystal, and any on an element, but not those behind its hull of competing phases."]}}